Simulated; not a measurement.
{"formula": "Hf2RuRh", "space_group": "Pmma", "property": "optical response and colour of a metal", "method": {"name": "r²SCAN", "program": "dft", "known_error": "In our tests on 21 metals, its reflectance near 633 nm missed the measured one by 4 percentage points in the median, but by 19 to 28 in copper, TiN and AuAl₂, and in an earlier test by 38 in VN."}, "notes": ["The spectrum is that of independent particles, without local fields or spin–orbit coupling. The free electrons' damping isn't calculated, but taken as 0.1 eV. The transitions between bands are smeared by 0.1 eV, and their lifetimes, which would smooth peaks and dips, are left out.", "A reflectance is a flat surface's at normal incidence, and the colour is that of its mirror reflection in daylight. They and ε are means over polarisations. The film is free-standing and has that mean ε, and the sunlight is AM1.5G. The sphere is far smaller than the wavelength, and a value for a range is a mean over photon energy. The dip is the lowest clear local minimum from 390 to 750 nm, and its place is only rough.", "The lowest plasmon is taken as the first energy at which ε₁ rises through zero with an ε₂ under 2, or under 5 if that zero is sharp. The strongest peak of energy loss can lie far higher. Over 8 eV ε₁ often grazes zero, so the plasmon can be many eV wide, and another zero could have counted. Its energy hasn't been tested against measurement."], "values": {"unscreened_plasma_energy_of_free_electrons_eV": 5.11, "least_unscreened_plasma_energy_over_polarisations_eV": 4.85, "polarisation_of_plasmon_and_onset": "along a", "lowest_plasmon_eV": 12.43, "interband_onset_eV": null, "reflectance_percent": {"450 nm": 38, "550 nm": 42, "633 nm": 46, "650 nm": 46}, "permittivity_at_633_nm": {"ε1": 1.8, "ε2": 14}, "dip_in_reflectance": {"wavelength_nm": 450, "reflectance_percent": 38}, "interband_ε2": {"0.5 eV": 66, "0.75 eV": 30, "1 eV": 19, "1.25 eV": 18, "1.5 eV": 15, "2 eV": 14, "3 eV": 12, "5 eV": 14}, "colour_CIELAB": {"L*": 71, "a*": 2, "b*": 5, "C*": 6}, "sunlight_absorbed_by_an_opaque_piece_percent": 45, "daylight_through_a_10_nm_film_percent": 34, "width_of_hyperbolic_range_eV": 0.0, "absorption_of_a_small_sphere_in_water_um2_per_um3": {"400 to 700 nm": 14, "700 to 1350 nm": 7.6}, "mean_interband_ε2_from_800_to_2500_nm": 26}, "structure": {"cell": {"a": 4.583, "b": 3.243, "c": 9.154}, "sites": [["Hf", "2e", 0.25, 0, 0.1231], ["Hf", "2e", 0.25, 0, 0.6265], ["Ru", "2f", 0.25, 0.5, 0.8741], ["Rh", "2f", 0.25, 0.5, 0.3738]], "relaxed_in": "r²SCAN", "starting_structure": "a calculated one from the Alexandria database"}, "ground_state": {"method": "r²SCAN", "program": "dft", "energy_above_hull_meV_per_atom": 45, "magnetic_order": "none"}, "notes_on_the_results": {"notes": ["The free electrons' plasma energy is 5.11 eV (5.4 along a, 5.0 along b and 4.9 along c). The plasmon is given for light polarised along a, where the crystal conducts best. That polarisation's ε₁ first rises through zero at 1.69 eV, but with an ε₂ of 15 that is too damped to count as a plasmon. The lowest zero that is sharp, or has little loss, is the plasmon at 12.43 eV.", "Up to 8 eV, the mean ε₂ of the transitions between bands has local peaks of 19 at 4.2 eV and 13 at 6.5 eV. For light polarised along a, the ε₂ of the transitions between bands is already over 1 at 0.3 eV, the lowest energy that is looked at, so no onset is given. A clear window, in which it stays under 1 just above the plasmon, is looked for only where the plasmon lies under 5 eV.", "At 633 nm, depending on the polarisation, it reflects 45% along a, 48% along b and 45% along c, a contrast of 2 points by the unrounded values.", "The absorption of a small sphere of it in water has no strong, clear peak between 0.5 and 5 eV, but rises to 38 μm² per μm³ by 5 eV. The sphere's plasmon needs ε₁ near −3.5 and a small ε₂.", "From 4.53 eV to 4.62 eV, ε₁ is negative for one polarisation and positive for another. But to count as hyperbolic it has to be larger in size than ε₂ in both, and no such range is 0.05 eV wide. Within that stretch it comes nearest at 4.60 eV, where ε is −0.20 + 17i along a, 0.21 + 16i along b and −0.21 + 16i along c."]}, "run_times": {"this_property": ["r²SCAN single point with independent-particle optics (8 atoms, 420 k-points, 210-point k-mesh for the optics, 169 bands, k·p interpolation between the k-points): 3.0 min on 4 vCPUs (Intel Xeon)."]}}